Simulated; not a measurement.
{"formula": "Ni2InSbO6", "space_group": "R3", "property": "surface energy and band edges", "of": {"face": "(0 1 -1 2)", "terminations": ["half a plane of O, with O at 0.18 Å and 2 Ni at 0.47 Å beneath it as cut", "half a plane of O, with 2 O at 1.42 Å beneath it as cut"]}, "method": {"name": "r²SCAN+U (U = 2.4 eV on Ni) on a slab", "program": "dft"}, "notes": ["The cut leaves half of one plane on each side, and a face that ends in a whole plane can have very different values.", "The cut breaks 10.3 Ni–O (2.03 to 2.12 Å), 5.1 In–O (2.10 to 2.26 Å) and 1.7 Sb–O (1.98 Å) bonds per nm², for the two new faces together.", "The slab's two sides differ, so its energy and stress are their means, and any pair of numbers is in the order of the terminations.", "With a U, the d or f electrons at a face may have several states, and no other was sought.", "The slab is bare and stoichiometric. A learned potential (PET-OMat) chose its cut.", "The values leave out spin–orbit coupling.", "The remaining notes are on the crystal's structure and ground state.", "In our tests on oxides of divalent Mn or Ni, the gap in r²SCAN with a U was mostly too narrow, by up to 1.8 eV.", "r²SCAN+U can choose the wrong magnetic order, or give one to a crystal that really has none."], "caution": "Some of these results are doubtful; see the notes after them.", "values": {"mean_surface_energy_J_per_m2": null, "ionisation_energy_eV": null, "electron_affinity_eV": null}, "structure": {"cell": {"a": 5.228, "c": 14.066}, "sites": [["Ni", "3a", 0, 0, 0], ["Ni", "3a", 0, 0, 0.4946], ["In", "3a", 0, 0, 0.2064], ["Sb", "3a", 0, 0, 0.6972], ["O", "9b", 0.0137, 0.7162, 0.6015], ["O", "9b", 0.0254, 0.3469, 0.7625]], "relaxed_in": "r²SCAN+U (U = 2.4 eV on Ni)", "starting_structure": "a calculated one from the Materials Project", "slab": {"atoms": 100, "thickness_A": 19.0, "surface_cell": {"a": 7.64, "b": 7.64, "gamma": 86.3}}}, "ground_state": {"method": "r²SCAN+U", "program": "dft", "energy_above_hull_meV_per_atom": 3, "magnetic_order": "ferrimagnetic"}, "notes_on_the_results": {"notes": ["As cut, the slab has an electric field inside, from a polar cut or from charge that passes between its sides, and it wasn't relaxed. Another termination of this face needn't have one. Such a field tilts a slab's levels, and makes its energy depend on its thickness. So its figures are unreliable, and none is given as a value.", "The remaining notes are on the crystal's structure and ground state.", "Its opposed Ni moments are equal, as in an antiferromagnet, and it counts as ferrimagnetic only because no symmetry relates their sites."], "on_the_method": {"known_error": "None applies, since it gives no value."}}, "run_times": {"this_property": ["The learned potential PET-OMat, first guess at the structure, which DFT may not use (10 atoms): 8 s on 4 vCPUs (Intel Xeon).", "The learned potential PET-OMat, screening and relaxations of candidate slabs, 6 runs (at most 96 atoms): from 41 s (1 face) to 3.6 min (14 faces) on 16 vCPUs (AMD EPYC), summing to 11 min.", "r²SCAN+U single point, 26 runs (spin-polarised): from 18 s (10 atoms, 312 k-points) to 27 min (90 atoms, 55 k-points, cell with vacuum) on 16 vCPUs (AMD EPYC), summing to 2.2 h.", "r²SCAN+U single point, 6 runs (10 atoms, spin-polarised): from 27 s (112 k-points) to 33 s (132 k-points) on 4 vCPUs (AMD EPYC), summing to 3.0 min.", "r²SCAN+U relaxation in a fixed cell, 2 runs (spin-polarised, cell with vacuum): 63 s (40 atoms, 9 k-points, 6 steps) and 2.1 min (60 atoms, 12 k-points, 5 steps) on 16 vCPUs (AMD EPYC).", "r²SCAN+U single point with band energies (60 atoms, 24 k-points, bands at 29 k-points, spin-polarised, cell with vacuum): 4.5 min on 16 vCPUs (AMD EPYC).", "r²SCAN+U single point with band energies (10 atoms, 4×4×4 k-mesh, bands at 1 k-point, spin-polarised): 10 s on 4 vCPUs (AMD EPYC).", "HSE06 single point with band energies (10 atoms, 4×4×4 k-mesh, bands at 2 k-points, spin-polarised): 43 s on 16 vCPUs (Intel Xeon).", "HSE06 single point (40 atoms, 9 k-points, spin-polarised, cell with vacuum): 2.8 min on 16 vCPUs (AMD EPYC).", "Together these used 41 vCPU-hours.", "These runs were for 7 cuts of its faces together."]}}